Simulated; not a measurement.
{"material": "amorphous Ga₀.₅Si₀.₅O₁.₀₇N₀.₄₆ on monolayer MoS₂", "family": "amorphous insulators on monolayer channels", "design": {"channel": "MoS2", "host": "Si", "guest": "Ga", "share": 0.5, "nitrogen": 0.3}, "what": "band alignment of amorphous Ga₀.₅Si₀.₅O₁.₀₇N₀.₄₆ and monolayer MoS₂, as the mean of 16 stacks", "method": "A stack is periodic, with one perfect trigonal prismatic sheet of 12 formula units between the two faces of a film of the insulator. The film was melted and quenched alone by the learned potential PET-MAD, with every mass set to 25 u, and four hydrogens on each face, which extra anions balance (two H₂O in an oxide). Restraints kept it within 21 Å, the anions apart, and each hydrogen on an anion near its face. That potential, with D3's dispersion, laid the sheet on the film and set the stack's height. Then r²SCAN+rVV10 relaxed its atoms for up to about eight steps at Γ, and r²SCAN at one other k-point lined up the sheet and the film's middle by the potentials at their atoms. The insulator's edges are medians over 6 cells of the glass alone, which PET-MAD quenched and r²SCAN relaxed. They are from PBE0 with 1/ε∞ of exact exchange, in one snapshot of PET-MAD's zero-point and 300 K vibrations. The sheet is cut from the 2H crystal, as r²SCAN+rVV10 relaxes that. Its edges are the free sheet's in HSE06, each moved as spin–orbit coupling moves r²SCAN's. The code is our DFT code, but for the crystal, the spin–orbit shifts and the glass's ε∞, which are VASP's. The optical permittivity is from r²SCAN in VASP.", "check_against_measurements": {"summary": "This method failed its check, against 20 barriers for holes by photoemission on MoS₂ and WS₂ of one or more layers. A change of insulator was 1.31 eV off (root mean square), where 0.5 was allowed and predicting no change gives 1.28. The values were 1.0 eV off, and the worst, one each of TiO₂ and ZnO, 2.5 eV. Three changes of channel on silica were 0.95 eV off, against 0.57. Six conduction edges by internal photoemission were from 0.4 eV too low to 1.4 eV too high. These figures are from before hydrogen was tethered to the anions in the melt. The channel's gap, which the barrier for electrons subtracts, is unchecked, as are the density, the permittivity and the bonds.", "properties": {}}, "caveats": ["The barriers rest on the dipoles of the film's faces, which the potential and the assumed amount of hydrogen set, and the standard errors leave that out. The potential feels no long-range field, and nothing keeps a film unpolarised. So a stack's barriers are for the film's middle, between faces whose own can differ by 2 eV. An insulator that is grown on a sheet may meet it quite differently, and its screening of the sheet's gap isn't included.", "A stack has a gap if r²SCAN gives it over 0.3 eV at its one k-point. The others are averaged in, and the mean is unsound if they are the majority.", "By our own rule, a cell is partly crystallised if its cations' strongest Bragg peak is over half a perfect crystal's. Glassy ones have 0.15 to 0.4 of it, and some lie between.", "The hybrid's gaps of these glasses can miss those of real films by about 2 eV either way. Silica's is 9.9 eV against a measured 8.9 (Afanas'ev and Stesmans, 2000).", "The quick quench leaves defects in some films, such as molecules of water, or silicon with under four anions."], "against_photoemission": "This very pair wasn't compared. In the check's SiO₂ on monolayer MoS₂, the insulator's conduction edge over the channel's valence edge is 1.41 eV above one group's measured value. In the check's SiO₂ on multilayer MoS₂, the insulator's conduction edge over the channel's valence edge is 0.97 eV above one group's measured value. Nitrogen moves the valence edge, and this design may miss by another amount.", "percent_of_stacks_with_a_gap": 81.25, "channel_gap_ev": 2.088, "values": {"electron_barrier_ev": 1.53, "hole_barrier_ev": 1.676, "insulator_gap_ev": 5.294, "density_g_cm3": 3.483, "optical_permittivity": 3.015}, "standard_errors_of_sampling": {"electron_barrier_ev": 0.157, "hole_barrier_ev": 0.171, "insulator_gap_ev": 0.094, "density_g_cm3": 0.047, "optical_permittivity": 0.043}, "standard_deviation_between_stacks_ev": 0.603, "with_the_glass_edges_from": {"r2scan": {"electron_barrier_ev": 0.708, "hole_barrier_ev": 0.174}, "hse06": {"electron_barrier_ev": 1.049, "hole_barrier_ev": 0.827}, "dielectric_dependent_pbe0_at_rest": {"electron_barrier_ev": 1.673, "hole_barrier_ev": 1.663}}, "partly_crystallised_but_counted_with_the_rest": {"stacks": "0 of 16", "cells_of_the_glass": "0 of 6"}, "estimate_for_four_sheets": {"how": "No such stack was calculated. Four free sheets' edges are placed by the potentials at their outermost sheet's atoms, in the monolayer's line-up. They are from a 6×6 k-mesh, which can widen the gap by about 0.1 eV.", "electron_barrier_ev": 1.538, "hole_barrier_ev": 2.216, "channel_gap_ev": 1.541}, "definitions": "The barrier for holes is the channel's valence edge less the insulator's, and that for electrons is the insulator's conduction edge less the channel's. By our own rule, the glass's valence edge passes over one filled level for every 20 anions, which in oxides usually puts it 0.2 to 0.7 eV under the highest, and with nitrogen can put it further. Its conduction edge passes over up to as many empty levels that are spread over fewer than ten atoms.", "run_times": ["r²SCAN and HSE06 on the channel in our DFT code, 2 runs (3 to 12 atoms): 8 to 30 s each on 16 vCPUs (AMD EPYC, Intel Xeon).", "melt, quench and vibrations of the glass with PET-MAD, 6 runs (126 atoms): 2,041 to 3,072 s each on 4 vCPUs (AMD EPYC).", "r²SCAN relaxation of the glass in our DFT code, 6 runs (126 atoms): 145 to 223 s each on 16 vCPUs (AMD EPYC).", "levels of the glass in our DFT code, once with HSE06 and twice with dielectric-dependent PBE0, 6 runs (126 atoms): 369 to 1,123 s each on 16 vCPUs (AMD EPYC, Intel Xeon).", "melt and quench of the film with PET-MAD, 16 runs (148 atoms): 1,185 to 3,159 s each on 4 vCPUs (AMD EPYC, Intel Xeon).", "relaxation of the sheet on the film with PET-MAD and D3, 16 runs (184 atoms): 229 to 668 s each on 4 vCPUs (AMD EPYC, Intel Xeon).", "r²SCAN+rVV10 relaxation of the stack in our DFT code, 16 runs (184 atoms): 61 to 153 s each on 16 vCPUs (AMD EPYC)."]}